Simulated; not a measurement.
{"formula": "HoMoO4Cl", "space_group": "C2/m", "property": "effective masses", "method": {"name": "r²SCAN without spin–orbit coupling or phonons, as the bare bands' conductivity masses, averaged over each edge's carriers at 300 K", "program": "Our DFT code and BoltzTraP2 26.3.1", "known_error": "We have no test with 4f electrons in the core, and in our tests against HSE06 with spin–orbit coupling, r²SCAN's mean masses were 8% off for the electrons of 12 semiconductors and 13% off for the holes of nine, which were mostly too light."}, "notes": ["A carrier's mass is the harmonic mean over directions.", "The distance to the next band is the least at one k-point, among the states within 0.1 eV of the edge.", "Real 4f levels, which are left out, can lie within the gap, and then take the place of a band edge.", "Values are capped at 50 mₑ. A heavier mass is only rough, and the interpolation's noise can make it far too light.", "Coordinates of k are in the reciprocal axes of the conventional cell.", "The remaining notes are on the crystal's structure and ground state.", "Ho is calculated as trivalent, with its 4f electrons held in the core, so their moment and levels are left out. Its PAW file is pslibrary's, regenerated with an added f projector that was set by agreement with VASP.", "The gap in r²SCAN is usually too narrow, but the 4f levels that are left out, above all Pr's and Tb's, can really lie inside a wide gap, and make the real one narrower still."], "values": {"electron_mass_mₑ": 1.5, "electron_masses_by_direction_mₑ": {"at 25° from a": 1.2, "along b": 1.5, "at 25° from the normal to the ab plane": 2.1}, "electron_density_of_states_mass_mₑ": 1.5, "effective_density_of_conduction_states_at_300_K_per_cm3": 4.7e+19, "conduction_bottom_at": "zone-boundary point k = (0, 0, 0.5)", "distance_to_the_next_conduction_band_eV": 0.35, "hole_mass_mₑ": 1.7, "hole_masses_by_direction_mₑ": {"along c": 0.56, "along b": "over 50", "normal to the bc plane": "over 50"}, "hole_density_of_states_mass_mₑ": 9.5, "effective_density_of_valence_states_at_300_K_per_cm3": 7.3e+20, "valence_top_at": "zone-boundary point k = (0.5, 0.5, 0)", "distance_to_the_next_valence_band_eV": 0.24}, "structure": {"cell": {"a": 10.189, "b": 7.191, "c": 6.801, "beta": 107.34}, "sites": [["Ho", "4i", 0.2229, 0, 0.1104], ["Mo", "4i", 0.3625, 0, 0.7314], ["O", "4i", 0.2955, 0, 0.4644], ["O", "4i", 0.4576, 0, 0.1996], ["O", "8j", 0.2003, 0.3098, 0.1533], ["Cl", "4i", 0.0091, 0, 0.764]], "relaxed_in": "r²SCAN", "starting_structure": "a calculated one from the Materials Project"}, "ground_state": {"method": "r²SCAN", "program": "our DFT code", "energy_above_hull_meV_per_atom": 0, "magnetic_order_without_4f_moments": "none"}, "notes_on_the_results": {"notes": ["Holes, whose edge lies at the zone-boundary point k = (0.5, 0.5, 0): 0.56 mₑ along c, 180 along b and 260 normal to the bc plane, with a harmonic mean of 1.67. Their density-of-states mass, with all bands and valleys, is 9.48 mₑ. At the edge's own wavevector, the next band lies 0.50 eV lower. Among the states within 0.1 eV of the edge, that vertical distance falls to about 0.24 eV."]}, "run_times": {"this_property": ["Our DFT code, r²SCAN single point with band energies, 5 runs (14 atoms, 48 k-points): from 7 s (bands at 72 k-points) to 16 s (bands at 320 k-points) on 16 vCPUs (AMD EPYC), summing to 58 s.", "BoltzTraP2, band interpolation and Boltzmann transport (14 atoms, 4 bands, 578 irreducible k-points): 5 s on 4 vCPUs (Intel Xeon).", "Together these used 16 vCPU-minutes."]}}